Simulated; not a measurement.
{"formula": "La2GeSi", "space_group": "C2/m", "property": "magnetic ground state among collinear orders", "method": {"name": "r²SCAN", "program": "dft", "known_error": "On metals with no moment on V to Ni or in an f shell in our tests, it told rightly whether a magnet has a net moment or is an antiferromagnet in 4 of 7, gave moments to 7 of 18 that have no magnetic order, and made weak magnets' moments several times too large. Its competing phases and elements may have used any of our builds. Put on one zero, their energies agreed within 0.13 meV per atom in nine of ten, but about one magnetic run in fifty ended in another state."}, "notes": ["The moments are spins alone, and a site's is that within a sphere whose radius is about 0.4 of its atom's shortest bond.", "A label such as La1 counts that element's sites, in the structure's order."], "structure": {"cell": {"a": 13.7, "b": 4.597, "c": 6.704, "beta": 90.76}, "sites": [["La", "4i", 0.0493, 0, 0.2479], ["La", "4i", 0.2255, 0, 0.743], ["Ge", "4i", 0.4, 0, 0.0639], ["Si", "4i", 0.4094, 0, 0.4429]], "relaxed_in": "r²SCAN", "starting_structure": "a calculated one from the Open Quantum Materials Database"}, "values": {"magnetic_order": "antiferromagnetic", "kind_of_order_is_decided_in_this_method": true, "net_moment_μB_per_formula_unit": 0.0, "site_moments_μB": {"La1": [0.04, -0.04], "La2": [0.07, -0.07], "Si": [0.01, -0.01]}}, "ground_state": {"method": "r²SCAN", "program": "dft", "energy_above_hull_meV_per_atom": 14}, "notes_on_the_results": {"notes": ["Spins are parallel out to 3.57 Å, and opposed in all of the La1–La1 pairs at 3.66 Å and in all of the La1–La2 pairs at 3.77 Å. Each spin is spread over several atoms or lies between them. The spin density's absolute value adds up to 0.39 μB per formula unit, and the moments within atomic spheres, without their signs, to 0.12. The state that counts as parallel spins has a net moment of 0.28 μB per formula unit, though part of that state's own spin density is opposed, so that its absolute value adds up to 0.37. DFT often gives a metal weak moments that the real one lacks, so this one's may not be real.", "This is the lowest state found from 17 collinear starts. With the full k-points, and relaxed only where that promised a gain, this state lies 1.9 meV per La below parallel spins. Relaxing this order promised next to no gain, so its structure is the one to which the parallel start relaxed. Most of the moment lies outside the spheres of the atoms that count as magnetic, so these energies aren't couplings between those atoms' spins. On the structure relaxed from parallel spins, this order lies 1.9 meV per La below them with the full k-points, and 1.8 below them with a finer mesh."]}}